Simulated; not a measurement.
{"formula": "C10H22O2", "space_group": "P2_1/c", "property": "orbital make-up of the electronic states", "method": {"name": "r²SCAN+rVV10, with Löwdin's projections of the states", "program": "our DFT code", "known_error": "In our tests on 61 crystals, our DFT code and VASP agreed within 0.05 eV on a centre and 1 point on a share nine times in ten, but another choice of orbitals often changes a share by 10 to 60% of itself, and typically moves a centre by 0.1 eV, or by 0.3 for an early metal's d and 0.7 for a metal's p."}, "notes": ["Our DFT code projects the states on free atoms' orbitals, made orthogonal by Löwdin's method, and our own script averages over energy, so counts and shares are approximate.", "A shell's centre is the mean energy of the middle 80% of its filled states, over all its element's atoms, and its marks are the means around their 10% and 90% points. Its count includes its share of the bonds, so a formally empty shell has one too.", "What a shell has below the lowest energy that is counted, as in the 2s bands of N, O and F, is left out, so its count can be short.", "Energies are from the valence-band top, and states are counted down to −12 eV. A shell may have gaps between its marks, so its centre is a mean and needn't be a level. Weight in a distant band can pull a mark far out, and the centre too.", "The shares of the highest filled and the lowest empty state are means over any states that are degenerate with them. Those within 0.3 eV can differ, since a flatter band nearby can outweigh that state.", "The rest of the states lies in shells that aren't named, such as most elements' outer s, or in no orbital, as between the atoms.", "The remaining notes are on the crystal's structure and ground state.", "In a crystal of molecules, the gap in r²SCAN+rVV10 was typically 35 to 45% narrower than by G₀W₀ in our tests."], "structure": {"cell": {"a": 4.669, "b": 5.028, "c": 20.583, "beta": 94.04}, "sites": [["C", "4e", 0.0498, 0.1343, 0.0135], ["C", "4e", 0.2682, 0.1133, 0.0718], ["C", "4e", 0.3105, 0.1294, 0.3188], ["C", "4e", 0.3693, 0.1174, 0.5982], ["C", "4e", 0.4089, 0.6398, 0.8442], ["H", "4e", 0.0258, 0.2697, 0.2525], ["H", "4e", 0.1365, 0.749, 0.4728], ["H", "4e", 0.1424, 0.25, 0.9749], ["H", "4e", 0.1764, -0.0002, 0.1109], ["H", "4e", 0.2185, 0.2445, 0.3577], ["H", "4e", 0.1845, 0.0034, 0.613], ["H", "4e", 0.222, 0.7477, 0.3584], ["H", "4e", 0.4539, 0.5021, 0.558], ["H", "4e", 0.4944, 0.2427, 0.3029], ["H", "4e", 0.4584, 0.0024, 0.559], ["H", "4e", 0.5007, 0.748, 0.3051], ["O", "4e", 0.1003, 0.0939, 0.2657]], "relaxed_in": "r²SCAN+rVV10", "starting_structure": "a measured one from the Crystallography Open Database"}, "values": {"filled_shells": {"C 2p": {"electrons_per_atom": 3.1, "centre_eV": -3.83, "lower_mark_eV": -7.9, "upper_mark_eV": -1.4}, "H 1s": {"electrons_per_atom": 0.7, "centre_eV": -4.24, "lower_mark_eV": -9.2, "upper_mark_eV": -1.3}, "O 2p": {"electrons_per_atom": 4.8, "centre_eV": -3.19, "lower_mark_eV": -7.6, "upper_mark_eV": -0.2}}, "shares_within_0.3_eV_of_the_valence_band_top_percent": {"O 2p": 71, "H 1s": 18, "C 2p": 10, "the rest": 1}, "shares_within_0.3_eV_of_the_conduction_band_bottom_percent": {"H 1s": 39, "C 2p": 27, "the rest": 34}, "shares_of_the_highest_filled_state_percent": {"O 2p": 69, "H 1s": 20, "C 2p": 11, "the rest": 1}, "shares_of_the_lowest_empty_state_percent": {"H 1s": 38, "C 2p": 29, "the rest": 33}}, "ground_state": {"method": "r²SCAN+rVV10", "program": "our DFT code", "energy_above_hull_meV_per_atom": 69, "magnetic_order": "none"}, "notes_on_the_results": {"notes": ["The remaining notes are on the crystal's structure and ground state.", "Its volume ends 10% smaller than in the measured structure from which it began. The calculation leaves out thermal and zero-point expansion."]}, "run_times": {"this_property": ["Our DFT code, r²SCAN+rVV10 single point with density of states (68 atoms, 90 k-points, 396-point k-mesh for the density of states): 1.9 min on 16 vCPUs (Intel Xeon)."]}}